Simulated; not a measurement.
{"formula": "Ba3TeS2", "space_group": "P-3m1", "property": "effective masses", "method": {"name": "r²SCAN+rVV10 without spin–orbit coupling or phonons, as the bare bands' conductivity masses, averaged over each edge's carriers at 300 K", "program": "The DFT code and BoltzTraP2 26.3.1", "known_error": "In our tests against HSE06 with spin–orbit coupling, r²SCAN's mean masses were 8% off for the electrons of 12 semiconductors and 13% off for the holes of nine, which were mostly too light."}, "notes": ["A carrier's mass is the harmonic mean over directions.", "The distance to the next band is the least at one k-point, among the states within 0.1 eV of the edge.", "Spin–orbit coupling on its heavy atoms can change the masses markedly.", "Spin–orbit coupling splits a degenerate valence top, and can make the holes' density-of-states mass lighter.", "The remaining notes are on the crystal's structure and ground state.", "The gap in r²SCAN+rVV10 is typically 20 to 30% too narrow, by our tests.", "With spin–orbit coupling a gap in r²SCAN+rVV10 is usually too narrow, so it needn't be nearer the real one than the gap without."], "values": {"electron_mass_mₑ": 0.43, "electron_masses_by_direction_mₑ": {"in the ab plane": 0.42, "along c": 0.45}, "electron_density_of_states_mass_mₑ": 1.1, "effective_density_of_conduction_states_at_300_K_per_cm3": 2.7e+19, "conduction_bottom_at": "M", "distance_to_the_next_conduction_band_eV": 1.35, "hole_mass_mₑ": 1.3, "hole_masses_by_direction_mₑ": {"in the ab plane": 0.97, "along c": 3.5}, "hole_density_of_states_mass_mₑ": 2.1, "effective_density_of_valence_states_at_300_K_per_cm3": 7.7e+19, "valence_top_at": "Γ", "distance_to_the_next_valence_band_eV": 0.0}, "structure": {"cell": {"a": 4.654, "c": 11.467}, "sites": [["Ba", "1a", 0, 0, 0], ["Ba", "2d", "1/3", "2/3", 0.3124], ["Te", "1b", 0, 0, 0.5], ["S", "2d", "1/3", "2/3", 0.8436]], "relaxed_in": "r²SCAN+rVV10", "starting_structure": "a calculated one from the Open Quantum Materials Database"}, "ground_state": {"method": "r²SCAN+rVV10", "program": "dft", "energy_above_hull_meV_per_atom": 27, "magnetic_order": "none"}, "notes_on_the_results": {"notes": ["Two bands meet at the valence top."]}, "run_times": {"this_property": ["r²SCAN+rVV10 single point with band energies (6 atoms, 50 k-points, bands at 31 k-points): 8 s on 4 vCPUs (AMD EPYC).", "r²SCAN+rVV10 single point with band energies, 5 runs (6 atoms, 50 k-points): from 6 s (bands at 170 k-points) to 9 s (bands at 213 k-points) on 16 vCPUs (AMD EPYC), summing to 37 s.", "BoltzTraP2, band interpolation and Boltzmann transport (6 atoms, 4 bands, 629 irreducible k-points): 13 s on 4 vCPUs (Intel Xeon).", "Together these used 11 vCPU-minutes."]}}